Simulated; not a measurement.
{"formula": "ZrTe5", "space_group": "Cm", "property": "Raman spectrum", "method": {"name": "harmonic modes at Γ, from force constants by displacements in r²SCAN+rVV10, and Born charges and Raman tensors by perturbation theory in r²SCAN, with Placzek's formula for a powder's areas at 532 nm and 300 K, off resonance", "program": "The DFT code, with our own scripts for the modes, their symmetries and their areas", "known_error": "In our tests on 40 insulators, half of 110 measured Raman lines were met within 1.4%, and nine in ten within 7%; the line of largest area was the one that is measured strongest in 8 of 10 crystals (whose spectra we took from memory), and no efficiency was set against a measured one."}, "notes": ["Strongest means of largest area. Widths aren't calculated, and a narrow line may stand taller.", "Only a few kinds of bond are examined in naming a mode's motion, so it may also stretch others.", "Polar modes are given at their transverse frequencies, with only the Raman area that is scattered within about 15 cm⁻¹ of those. Their longitudinal and oblique waves scatter at other frequencies, and are left out of the lines, the total and the shares.", "Stability away from Γ wasn't calculated.", "The values leave out spin–orbit coupling.", "The remaining notes are on the crystal's structure and ground state.", "With spin–orbit coupling a gap in r²SCAN+rVV10 is usually too narrow, so it needn't be nearer the real one than the gap without."], "caution": "Some of these results are doubtful; see the notes after them.", "structure": {"cell": {"a": 13.897, "b": 3.998, "c": 8.904, "beta": 127.44}, "sites": [["Zr", "2a", 0, 0, 0], ["Te", "2a", 0.0572, 0, 0.7295], ["Te", "2a", 0.3664, 0, 0.681], ["Te", "2a", 0.5167, 0, 0.2618], ["Te", "2a", 0.6951, 0, 0.191], ["Te", "2a", 0.7523, 0, 0.9094]], "relaxed_in": "r²SCAN+rVV10", "starting_structure": "a calculated one from the Alexandria database"}, "values": {"lines_allowed_by_symmetry": 15, "strongest_line_cm-1": 80, "strongest_line_percent_of_area": 39, "strongest_line_efficiency_1e-9_per_cm_per_sr": 620000, "total_efficiency_1e-9_per_cm_per_sr": 1600000, "lines": [{"frequency_cm-1": 30, "symmetry": "A″", "area_percent_of_strongest": null, "kinetic_energy_and_motion": "Te 94%; stretches Te–Te"}, {"frequency_cm-1": 39, "symmetry": "A′", "area_percent_of_strongest": null, "kinetic_energy_and_motion": "Te 92%"}, {"frequency_cm-1": 80, "symmetry": "A′", "area_percent_of_strongest": 100, "kinetic_energy_and_motion": "Te 92%"}, {"frequency_cm-1": 88, "symmetry": "A″", "area_percent_of_strongest": 3, "kinetic_energy_and_motion": "Te 100%"}, {"frequency_cm-1": 92, "symmetry": "A′", "area_percent_of_strongest": 4, "kinetic_energy_and_motion": "Te 93%; stretches Te–Te"}, {"frequency_cm-1": 93, "symmetry": "A″", "area_percent_of_strongest": 3, "kinetic_energy_and_motion": "Te 97%"}, {"frequency_cm-1": 103, "symmetry": "A′", "area_percent_of_strongest": 3, "kinetic_energy_and_motion": "Te 97%; stretches Te–Te"}, {"frequency_cm-1": 113, "symmetry": "A″", "area_percent_of_strongest": 49, "kinetic_energy_and_motion": "Te 100%; stretches Te–Te"}, {"frequency_cm-1": 118, "symmetry": "A′", "area_percent_of_strongest": 17, "kinetic_energy_and_motion": "Te 99%"}, {"frequency_cm-1": 119, "symmetry": "A′", "area_percent_of_strongest": 7, "kinetic_energy_and_motion": "Te 99%"}, {"frequency_cm-1": 138, "symmetry": "A′", "area_percent_of_strongest": 36, "kinetic_energy_and_motion": "Te 96%"}, {"frequency_cm-1": 160, "symmetry": "A′", "area_percent_of_strongest": 15, "kinetic_energy_and_motion": "Te 100%; stretches Te–Te"}, {"frequency_cm-1": 178, "symmetry": "A″", "area_percent_of_strongest": 4, "kinetic_energy_and_motion": "Zr 79%, Te 21%; stretches Zr–Te"}, {"frequency_cm-1": 214, "symmetry": "A′", "area_percent_of_strongest": 14, "kinetic_energy_and_motion": "Zr 69%, Te 31%; stretches Zr–Te"}, {"frequency_cm-1": 220, "symmetry": "A′", "area_percent_of_strongest": 2, "kinetic_energy_and_motion": "Zr 73%, Te 27%; stretches Zr–Te"}], "optical_modes_by_where_symmetry_allows_them": {"Raman and infrared": "10A′ + 5A″"}, "mean_electronic_permittivity": 21.57}, "ground_state": {"method": "r²SCAN+rVV10", "program": "dft", "energy_above_hull_meV_per_atom": 41, "magnetic_order": "none"}, "notes_on_the_results": {"notes": ["Its lines under 50 cm⁻¹ aren't counted among the strongest, in the shares or in the efficiencies. They lie close to the laser's own line, and their areas go nearly as the inverse square of an unsure frequency. As calculated, and in percent of the strongest line above 50 cm⁻¹, those areas are 12 at 30 and 15 at 39 cm⁻¹.", "In the vibration at 80 cm⁻¹, with the largest move of an atom taken as 0.1 Å, the first-order changes of length include −0.05 to +0.08 Å for Te–Te (2.91 to 3.13 Å long, and changing most at 2.91) and −0.03 to +0.05 Å for Zr–Te (2.94 to 3.02 Å long, and changing most at 3.02).", "For the three strongest lines above 50 cm⁻¹, the sites with at least 15% of the kinetic energy are: Te2 (38%), Te3 (33%) and Te4 (18%) in the A′ line at 80 cm⁻¹; Te5 (65%) and Te1 (22%) in the A″ line at 113 cm⁻¹; Te3 (41%), Te2 (23%) and Te5 (23%) in the A′ line at 138 cm⁻¹. An element's sites are numbered in the structure's order.", "With a least direct gap of only 0.71 eV in r²SCAN+rVV10, the Raman strengths are rough, and in our test a gap of 1.2 eV gave ZnO the wrong strongest line. They grow fast as a gap narrows, so any error in the gap shows in them, and a laser of 2.33 eV that is near the real gap, or above it, gives other strengths, by resonance.", "The remaining notes are on the crystal's structure and ground state.", "The crystal lies 41 meV per atom above another structure of this formula, one from the Materials Project in space group Cmcm.", "In r²SCAN+rVV10, a gap as narrow as this crystal's is often half the real one, or less."]}, "run_times": {"this_property": ["r²SCAN+rVV10 finite-difference Γ-point phonons with their ground state, 2 runs (6 atoms): 1.7 min (225 k-points) and 6.0 min (800 k-points) on 16 vCPUs (AMD EPYC).", "r²SCAN DFPT permittivity and Born charges with their ground state (6 atoms, 225 k-points, 450-point k-mesh for the density and further k-points of its own for the field's response): 77 s on 16 vCPUs (AMD EPYC).", "r²SCAN DFPT Raman tensors and χ⁽²⁾ with their ground state (6 atoms, 108 k-points, 864-point k-mesh for the density and further k-points of its own for the field's response): 19 min on 16 vCPUs (AMD EPYC).", "Together these used 7.4 vCPU-hours."]}}